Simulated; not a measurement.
{"formula": "K3CeBi2Te6", "space_group": "C2/m", "property": "band gap", "method": {"name": "HSE06, without phonons or spin–orbit coupling", "program": "dft", "known_error": "We have no test on such magnets, and in our tests on 44 magnetic insulators of 3d metals HSE06 missed the measured gap by 0.7 eV on average."}, "notes": ["The least direct gap is taken within one spin.", "Spin–orbit coupling, which is left out, may narrow this gap.", "In our tests on 266 insulators with bismuth, it took 0.45 eV off the gap in the median, and up to 1.7.", "HSE06 with spin–orbit coupling isn't set up here for magnets.", "Coordinates of k are in the reciprocal axes of the conventional cell.", "The remaining notes are on the crystal's structure and ground state.", "r²SCAN leaves the 4f electron of trivalent Ce at the Fermi level, which can make an insulator a metal. A partly filled 4f shell has several states in r²SCAN, and a calculation can end in one that is up to 0.1 eV per atom above the lowest.", "The ground state's two gaps alone don't show whether spin–orbit coupling has inverted the bands.", "r²SCAN+rVV10 can choose the wrong magnetic order, or give one to a crystal that really has none."], "caution": "The crystal's structure or ground state is in some doubt; see the notes after the results.", "structure": {"cell": {"a": 7.927, "b": 13.732, "c": 8.551, "beta": 108.02}, "sites": [["K", "2a", 0, 0, 0], ["K", "4g", 0, 0.334, 0], ["Ce", "2d", 0, 0.5, 0.5], ["Bi", "4h", 0, 0.1669, 0.5], ["Te", "4i", 0.2333, 0, 0.7162], ["Te", "8j", 0.2415, 0.3306, 0.7162]], "relaxed_in": "r²SCAN+rVV10", "starting_structure": "a calculated one from the Alexandria database"}, "values": {"band_gap_eV": 2.42, "gap_type": "indirect", "valence_top_at": "zone-boundary point k = (0, 1, 0)", "conduction_bottom_at": "zone-boundary point k = (0, 0, 0.5)", "least_direct_gap_eV": 2.57, "least_direct_gap_at": "zone-boundary point k = (0, 0, 0.5)", "band_gap_with_spin_orbit_eV": null}, "ground_state": {"method": "r²SCAN+rVV10", "program": "dft", "energy_above_hull_meV_per_atom": 6, "band_gap_eV": 1.05, "band_gap_with_spin_orbit_eV": 0.54, "magnetic_order": "ferromagnetic", "kind_of_order_is_decided_in_this_method": false}, "notes_on_the_results": {"notes": ["Both edges belong to the majority spin.", "The remaining notes are on the crystal's structure and ground state.", "The magnetic order is undecided, since the lowest states are too close to rank with confidence."]}, "run_times": {"this_property": ["HSE06 single point with band energies, with its SCF unconverged (12 atoms, 3×3×3 k-mesh, bands at 7 k-points, spin-polarised): 2.5 min on 16 vCPUs (Intel Xeon).", "HSE06 single point with band energies (12 atoms, 3×3×3 k-mesh, bands at 7 k-points, spin-polarised): 10 min on 16 vCPUs (Intel Xeon).", "Together these used 3.4 vCPU-hours."]}}